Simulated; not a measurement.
{"formula": "S", "space_group": "P3_221", "property": "infrared spectrum", "method": {"name": "r²SCAN+rVV10, from the harmonic vibrations at Γ and the Born charges, with the response to a field in r²SCAN", "program": "dft", "known_error": "In our tests of r²SCAN on 200 measured infrared and Raman lines of 41 crystals, half of the frequencies were within 1.6% and nine in ten within 7%, soft ones worst, but no intensity was compared with a measurement."}, "notes": ["By symmetry, the optical modes are 4A1, seen in Raman spectra alone; 4A2, seen in infrared spectra alone; and 8E, seen in both Raman and infrared spectra.", "Only a few kinds of bond are examined in naming a mode's motion, so it may also stretch others.", "The remaining notes are on the crystal's structure and ground state.", "Another structure of this formula, a measured one (COD 9011362) in space group Fddd, made of separate S₈ molecules, lies 22 meV per atom below the crystal.", "The gap in r²SCAN+rVV10 is typically 20 to 30% too narrow, by our tests."], "values": {"infrared_active_lines": 12, "strongest_line_cm-1": 427, "its_intensity_km_per_mol": 2.04, "total_intensity_km_per_mol": 4.55, "highest_polar_longitudinal_frequency_cm-1": 501, "lines": [{"frequency_cm-1": 23, "symmetry": "A1", "relative_intensity": null, "raman_active": true}, {"frequency_cm-1": 41, "symmetry": "A2 (∥ c)", "relative_intensity": 0, "raman_active": false}, {"frequency_cm-1": 62, "symmetry": "A2 (∥ c)", "relative_intensity": 0, "raman_active": false}, {"frequency_cm-1": 72, "symmetry": "E (⊥ c)", "relative_intensity": 0, "raman_active": true}, {"frequency_cm-1": 72, "symmetry": "A1", "relative_intensity": null, "raman_active": true}, {"frequency_cm-1": 81, "symmetry": "E (⊥ c)", "relative_intensity": 0, "raman_active": true}, {"frequency_cm-1": 120, "symmetry": "A2 (∥ c)", "relative_intensity": 29, "raman_active": false}, {"frequency_cm-1": 224, "symmetry": "E (⊥ c)", "relative_intensity": 3, "raman_active": true}, {"frequency_cm-1": 233, "symmetry": "E (⊥ c)", "relative_intensity": 0, "raman_active": true}, {"frequency_cm-1": 247, "symmetry": "E (⊥ c)", "relative_intensity": 42, "raman_active": true}, {"frequency_cm-1": 418, "symmetry": "E (⊥ c)", "relative_intensity": 13, "raman_active": true, "motion": "stretches S–S"}, {"frequency_cm-1": 427, "symmetry": "E (⊥ c)", "relative_intensity": 100, "raman_active": true, "motion": "stretches S–S"}, {"frequency_cm-1": 430, "symmetry": "E (⊥ c)", "relative_intensity": 21, "raman_active": true, "motion": "stretches S–S"}, {"frequency_cm-1": 482, "symmetry": "A1", "relative_intensity": null, "raman_active": true, "motion": "stretches S–S"}, {"frequency_cm-1": 501, "symmetry": "A2 (∥ c)", "relative_intensity": 13, "raman_active": false, "motion": "stretches S–S"}, {"frequency_cm-1": 505, "symmetry": "A1", "relative_intensity": null, "raman_active": true, "motion": "stretches S–S"}]}, "structure": {"cell": {"a": 7.526, "c": 4.368}, "sites": [["S", "3a", 0.1132, 0, "2/3"], ["S", "6c", 0.234, 0.6888, 0.0953]], "relaxed_in": "r²SCAN+rVV10", "starting_structure": "a calculated one from the Materials Project"}, "ground_state": {"method": "r²SCAN+rVV10", "program": "dft", "energy_above_hull_meV_per_atom": 22, "magnetic_order": "none"}, "notes_on_the_results": {"notes": ["The lines are at their harmonic, transverse frequencies. Stability away from Γ wasn't calculated. Intensities are areas, averaged over directions and for a mole of the formula as it's written. A relative one has the largest as 100, and is null where symmetry forbids the line. Brackets give the direction of the field that is absorbed."]}, "run_times": {"this_property": ["r²SCAN+rVV10 finite-difference Γ-point phonons with their ground state (9 atoms, 72 k-points): 2.2 min on 4 vCPUs (Intel Xeon Platinum 8375C).", "r²SCAN DFPT permittivity and Born charges with their ground state (9 atoms, 72 k-points, 243-point k-mesh for the density and further k-points of its own for the field's response): 28 s on 4 vCPUs (AMD EPYC 9R45).", "Together these used 11 vCPU-minutes."]}}